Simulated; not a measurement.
{"formula": "KSnVSe4", "space_group": "Pm", "property": "refractive index and optical absorption", "method": {"name": "r²SCAN+rVV10 by independent particles, moved to HSE06's gap, without excitons, local fields, phonons or spin–orbit coupling", "program": "dft", "known_error": "We have no test on magnets, and in our tests on 54 other crystals with direct gaps over 1.2 eV, it missed the refractive index measured below the gap by 3% on average."}, "notes": ["HSE06 can open a false gap in a magnetic chalcogenide, pnictide or intermetallic compound of V, Cr, Fe, Co or Ni that is really a metal, or make a real gap far too wide: in one of our tests three times the measured one.", "The onsets share the error of HSE06's gap. In our tests on 44 magnetic insulators of 3d metals, HSE06 missed the measured gap, mostly an edge of absorption, by 0.7 eV on average, and was usually too wide.", "The remaining notes are on the crystal's structure and ground state.", "Without a U, the gap in r²SCAN+rVV10 of a compound with moments on an open d shell can be several times too narrow.", "r²SCAN+rVV10 can choose the wrong magnetic order, or give one to a crystal that really has none."], "caution": "Some of these results are doubtful; see the notes after them.", "values": {"refractive_index_at_long_wavelengths": 2.75, "electronic_permittivity": 7.57, "refractive_index_at_589_nm": 3.31, "refractive_index_at_589_nm_by_polarisation": {"nearly perpendicular to the ab plane": 2.65, "along b": 3.3, "at 4° from a": 3.87}, "birefringence_at_long_wavelengths": 0.69, "birefringence_at_589_nm": 1.224, "abbe_number": null, "onset_of_direct_absorption_at_1_per_μm_eV": 1.37, "onset_above_band_gap_eV": 0.18, "onset_of_direct_absorption_at_10_per_μm_eV": 1.67, "direct_absorption_at_589_nm_per_μm": 4.1, "efficiency_of_an_ideal_solar_cell_0.5_μm_thick_by_direct_absorption_percent": 27.3}, "structure": {"cell": {"a": 6.624, "b": 3.772, "c": 8.145, "beta": 106.6}, "sites": [["K", "1a", 0, 0, 0], ["Sn", "1b", 0.3414, 0.5, 0.4947], ["V", "1a", 0.8431, 0, 0.4924], ["Se", "1a", 0.2295, 0, 0.6878], ["Se", "1a", 0.4566, 0, 0.3013], ["Se", "1b", 0.7525, 0.5, 0.6766], ["Se", "1b", 0.9315, 0.5, 0.3072]], "relaxed_in": "r²SCAN+rVV10", "starting_structure": "a calculated one, made by putting other elements into a structure from the Materials Project or the Crystallography Open Database and relaxing it with the learned potential PET-OMat"}, "ground_state": {"method": "r²SCAN+rVV10", "program": "dft", "energy_above_hull_meV_per_atom": 17, "magnetic_order": "antiferromagnetic"}, "notes_on_the_results": {"notes": ["Every transition is moved up by 0.89 eV, which makes the least direct gap 1.37 eV, as in HSE06. The band gap in HSE06 is 1.19 eV, and without phonons nothing is absorbed between the two.", "The transition across r²SCAN+rVV10's least direct gap is weak: its Kane energy 2|p|²/m is 0.13 eV, as a mean over polarisations. The first transition at that point whose mean Kane energy is 1 eV or more lies 1.72 eV higher.", "Some polarisation reaches 1 per μm at 1.37 eV, and at 2.08 eV all of them do, a spread of 0.71 eV. The first polarisation lies along b and the last at 29° from c, 90° apart.", "Up to 8 eV, the mean ε₂, smoothed by 0.1 eV, has peaks of 3.1 at 1.7 eV, 5.7 at 2.5 eV, 5.0 at 3.7 eV and 8.4 at 6.1 eV.", "Light of 589 nm lies above the direct gap, so the index there is the real part of a complex one, which we haven't tested and which can change fast with the wavelength. The mean index rises by 0.0429 from 656 to 486 nm, for an Abbe number of 54.2, which doesn't count, since the crystal absorbs at or near those wavelengths.", "Sunlight (AM1.5G) offers 40.7 mA/cm² above the band gap of 1.19 eV, of which a film 500 nm thick on a mirror, with no reflection at its front, absorbs 33.5 by direct transitions. With only the radiative loss of a perfect absorber with that gap, a film's efficiency would be 27.3%. That is as uncertain as the absorption near the edge.", "The shift exceeds the gap that it corrects, so the strength of the absorption near the edge is uncertain. Where that absorption is strong, the index is uncertain too, even at long wavelengths. In a magnet one shift for all transitions is crude, and those within an ion's own shell, which colour many such crystals, are missing."]}, "run_times": {"this_property": ["HSE06 single point with band energies (14 atoms, 3×3×3 k-mesh, bands at 11 k-points, spin-polarised): 2.1 min on 16 vCPUs (Intel Xeon).", "r²SCAN+rVV10 single point with independent-particle optics (14 atoms, 100 k-points, 180 bands, k·p interpolation between the k-points, spin-polarised): 2.0 min on 16 vCPUs (Intel Xeon).", "r²SCAN+rVV10 single point with independent-particle optics (14 atoms, 100 k-points, 1 k-point for the optics, 29 empty bands, spin-polarised): 2.9 min on 16 vCPUs (Intel Xeon).", "Together these used 1.9 vCPU-hours."]}}